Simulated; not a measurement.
{"formula": "La4NiPt2", "space_group": "C2/m", "property": "relaxed structure and formation energy", "method": {"name": "r²SCAN", "program": "our DFT code", "known_error": "On alloys and other crystals with few anions or none in our tests, it missed measured formation enthalpies by 0.05 eV per atom and volumes by 1.5% on average. Its competing phases and elements may have used any of our builds. Put on one zero, their energies agreed within 0.13 meV per atom in nine of ten, but about one magnetic run in fifty ended in another state."}, "notes": ["A learned potential took the relaxation's first steps, and DFT finished it. No distortion of lower symmetry was looked for, except any that an order of spins or orbitals brings, so the crystal may be unstable against one.", "The values with spin–orbit coupling rest on a further run, with no atom moved. All the others leave it out. In our tests on six compounds, our DFT code and VASP differed by 0.01 eV per atom on average in the coupling's effect on the formation energy.", "The hull is built from a list of measured and predicted phases of these elements, in the same method. Most of those were relaxed by a learned potential and then loosely by DFT, which in a few left the potential's cell as it was.", "In our tests the cohesive energies of 22 transition metals missed by 0.4 eV per atom on average, and a compound carries its elements' errors in proportion.", "The states at the Fermi level are averaged over about 0.1 eV.", "A label such as La1 counts that element's sites, in the structure's order.", "The formation energy is relative to double hcp La, ferromagnetic fcc Ni and fcc Pt.", "Our list of phases has no other structure of this formula, so none was compared."], "structure": {"cell": {"a": 14.501, "b": 4.371, "c": 7.396, "beta": 120.95}, "sites": [["La", "4i", 0.1466, 0, 0.7767], ["La", "4i", 0.397, 0, 0.7028], ["Ni", "2a", 0, 0, 0], ["Pt", "4i", 0.2166, 0, 0.2246]], "relaxed_in": "r²SCAN", "before_relaxation": {"source": "a calculated one from the Alexandria database", "space_group": "C2/m", "cell": {"a": 14.502, "b": 4.395, "c": 7.383, "beta": 120.13}, "sites": [["La", "4i", 0.1439, 0, 0.7798], ["La", "4i", 0.3943, 0, 0.7021], ["Ni", "2a", 0, 0, 0], ["Pt", "4i", 0.2214, 0, 0.2303]]}}, "values": {"formation_energy_eV_per_atom": -0.778, "energy_above_hull_meV_per_atom": 57, "cohesive_energy_eV_per_atom": 5.31, "band_gap_eV": 0.0, "states_at_fermi_level_per_eV_per_atom": 0.68, "unenhanced_sommerfeld_coefficient_mJ_per_K2_per_mol_of_atoms": 1.61, "density_g_per_cm3": 8.3, "volume_Å3_per_atom": 28.72, "magnetic_order": "none", "formation_energy_with_spin_orbit_eV_per_atom": -0.761, "band_gap_with_spin_orbit_eV": 0.0, "states_at_fermi_level_with_spin_orbit_per_eV_per_atom": 0.7, "dimensions_of_bonding": 3, "is_polar": false, "nearest_neighbours_Å": {"Ni–Pt": 2.69, "La–Ni": 2.91, "La–Pt": 2.92}, "neighbours": {"La1": "3 Pt (1 at 2.92 and 2 at 2.96 Å), 1 Ni at 3.29 Å and 8 La at 3.81 to 4.11 Å", "La2": "2 Ni at 2.91 Å, 3 Pt (2 at 2.95 and 1 at 3.14 Å) and 6 La at 3.84 to 4.02 Å", "Ni": "2 Pt at 2.69 Å and 6 La (4 at 2.91 and 2 at 3.29 Å)", "Pt": "1 Ni at 2.69 Å and 6 La at 2.92 to 3.14 Å"}, "lowest_mixture_of_other_formulas": [{"formula": "La4Pt3", "space_group": "R-3c", "share_of_atoms": 0.556, "formation_energy_eV_per_atom": -1.126, "structure_is_from": "Alexandria"}, {"formula": "LaNi", "space_group": "Cmcm", "share_of_atoms": 0.286, "formation_energy_eV_per_atom": -0.264, "structure_is_from": "the Materials Project"}, {"formula": "La7Pt3", "space_group": "P6_3mc", "share_of_atoms": 0.159, "formation_energy_eV_per_atom": -0.844, "structure_is_from": "the Materials Project"}], "energy_above_that_mixture_meV_per_atom": 57}, "notes_on_the_results": {"notes": ["No lower state came from starting with parallel or opposed spins."]}, "run_times": {"relaxation_and_ground_state": ["The learned potential PET-OMat, first guess at the structure, which DFT may not use (7 atoms): 12 s on 4 vCPUs (AMD EPYC).", "Our DFT code, r²SCAN single point, 9 runs (7 atoms): from 13 s (192 k-points, light settings) to 59 s (200 k-points, spin-polarised, light settings) on 4 vCPUs (AMD EPYC), summing to 4.8 min.", "Our DFT code, r²SCAN single point, 3 runs: from 11 s (7 atoms, 480 k-points) to 40 s (14 atoms, 96 k-points, spin-polarised, light settings) on 16 vCPUs (AMD EPYC), summing to 80 s.", "Our DFT code, r²SCAN relaxation (7 atoms, 200 k-points, 7 steps): 14 s on 16 vCPUs (AMD EPYC).", "Our DFT code, r²SCAN single point with band energies (7 atoms, 240 k-points, bands at 335 k-points): 17 s on 16 vCPUs (AMD EPYC).", "Our DFT code, r²SCAN single point with density of states (7 atoms, 108 k-points, 864-point k-mesh for the density of states): 7 s on 16 vCPUs (AMD EPYC).", "Our DFT code, r²SCAN+SOC single point with density of states (7 atoms, 108 k-points, 864-point k-mesh for the density of states): 49 s on 16 vCPUs (AMD EPYC).", "Together these used 64 vCPU-minutes."]}}